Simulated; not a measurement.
{"formula": "In4Sb2S9", "space_group": "P-3c1", "property": "Bader charges", "method": {"name": "r²SCAN, with Bader's analysis of the density", "program": "our DFT code", "known_error": "In our tests on over 100 crystals, our DFT code's and VASP's mean charges of an element differed by 0.01 e in the median, and by about 0.3 e at most, in perchlorates, where our DFT code's match a calculation with all the electrons."}, "notes": ["A Bader charge is not an oxidation state: in a salt it's usually smaller, and in an alloy it also counts how the atoms share the space.", "Our own script averages the atoms' charges, and gives any maximum of the density on a bond between two like atoms of a non-metal or metalloid to those atoms.", "The values leave out spin–orbit coupling."], "caution": "The crystal's structure or ground state is in some doubt; see the notes after the results.", "structure": {"cell": {"a": 6.696, "c": 18.136}, "sites": [["In", "4d", "1/3", "2/3", 0.0211], ["In", "4d", "1/3", "2/3", 0.3164], ["Sb", "4c", 0, 0, 0.1485], ["S", "6f", 0.3167, 0, 0.25], ["S", "12g", 0.035, 0.3739, 0.919]], "relaxed_in": "r²SCAN", "starting_structure": "a calculated one from the Alexandria database"}, "values": {"mean_charges_e": {"In": 1.45, "Sb": 1.34, "S": -0.94}, "mean_basin_volumes_Å3": {"In": 15.9, "Sb": 20.4, "S": 27.5}}, "ground_state": {"method": "r²SCAN", "program": "our DFT code", "energy_above_hull_meV_per_atom": 82, "magnetic_order": "none"}, "notes_on_the_results": {"notes": ["The remaining notes are on the crystal's structure and ground state.", "Without spin–orbit coupling, a narrow gap in r²SCAN of a compound of Sb, Te, Hg or Tl can be too wide as well as too narrow."]}, "run_times": {"this_property": ["Our DFT code, r²SCAN single point with Bader charges (30 atoms, 72 k-points): 18 s on 16 vCPUs (AMD EPYC)."]}}